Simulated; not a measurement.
{"formula": "K4MgNp3O12", "space_group": "Im-3m", "property": "refractive index and optical absorption", "method": {"name": "r²SCAN by independent particles, moved to HSE06's gap, without excitons, local fields, phonons or spin–orbit coupling", "program": "dft", "known_error": "We have no test on magnets, and in our tests on 54 other crystals with direct gaps over 1.2 eV, it missed the refractive index measured below the gap by 3% on average."}, "notes": ["Spin–orbit coupling, which is left out, splits a partly filled f shell, and may change the gap and this spectrum markedly.", "The onsets share the error of HSE06's gap. We have no test on such magnets, and in our tests on four magnetic dioxides of actinides HSE06 missed the measured gap by 0.3 eV on average.", "The remaining notes are on the crystal's structure and ground state.", "A partly filled 5f shell has several states in r²SCAN, and a calculation can end in one that is up to 0.1 eV per atom above the lowest, with another gap and another ranking of the magnetic orders.", "The ground state's moments on neptunium are the spins alone, without the orbital moments that spin–orbit coupling brings. The real moments on neptunium, and their order, may be quite different, or they may vanish.", "r²SCAN puts the filled 5f levels of neptunium too high and the empty ones too low, so the real gap may be much wider than r²SCAN's, as it was by 1.5 to 2 eV in our tests of three dioxides.", "With spin–orbit coupling a gap in r²SCAN is usually too narrow, so it needn't be nearer the real one than the gap without.", "r²SCAN can choose the wrong magnetic order, or give one to a crystal that really has none."], "caution": "Some of these results are doubtful; see the notes after them.", "values": {"refractive_index_at_long_wavelengths": 2.02, "electronic_permittivity": 4.09, "refractive_index_at_589_nm": 2.08, "abbe_number": 24, "onset_of_direct_absorption_at_1_per_μm_eV": 4.49, "onset_above_band_gap_eV": 0.82, "onset_of_direct_absorption_at_10_per_μm_eV": 4.54, "direct_absorption_at_589_nm_per_μm": 0, "efficiency_of_an_ideal_solar_cell_0.5_μm_thick_by_direct_absorption_percent": 0.0}, "structure": {"cell": {"a": 8.399}, "sites": [["K", "8c", 0.25, 0.25, 0.25], ["Mg", "2a", 0, 0, 0], ["Np", "6b", 0, 0.5, 0.5], ["O", "12d", 0.25, 0, 0.5], ["O", "12e", 0.2663, 0, 0]], "relaxed_in": "r²SCAN", "starting_structure": "a calculated one from the Alexandria database"}, "ground_state": {"method": "r²SCAN", "program": "dft", "energy_above_hull_meV_per_atom": 12, "magnetic_order": "antiferromagnetic"}, "notes_on_the_results": {"notes": ["Every transition is moved up by 2.01 eV, which makes the least direct gap 3.73 eV, as in HSE06. The band gap in HSE06 is 3.67 eV, and without phonons nothing is absorbed between the two. The calculated cell, of 40 atoms, is nearly 8 copies of a smaller one, whose bands it folds together, so the least direct gap here may be an indirect gap of that smaller cell.", "The transition across r²SCAN's least direct gap is forbidden or nearly so: its Kane energy 2|p|²/m is under 0.01 eV. The first transition at that point whose mean Kane energy is 1 eV or more lies 0.85 eV higher.", "Direct absorption that is under 1 per μm, but can still matter in a thick piece, begins at the least direct gap of 3.73 eV.", "Up to 11 eV, the mean ε₂, smoothed by 0.1 eV, has 6 peaks, of which the lowest in energy and the most prominent are 3.8 at 4.9 eV, 4.2 at 5.4 eV, 4.0 at 7.1 eV and 4.4 at 8.7 eV.", "The shift exceeds the gap that it corrects, so the strength of the absorption near the edge is uncertain. Where that absorption is strong, the index is uncertain too, even at long wavelengths. In a magnet one shift for all transitions is crude, and those within an ion's own shell, which colour many such crystals, are missing. With Np, spin–orbit coupling could lower the edge by anything from almost nothing to about 1.2 eV, and no value from this spectrum is corrected for that. If p, d or f levels of Np form a band edge, spin–orbit coupling mixes them, which can brighten a weak or forbidden transition, though not one that parity forbids. r²SCAN misplaces the f levels of Np, so the transitions from or to them are unreliable.", "The remaining notes are on the crystal's structure and ground state.", "The ground state's band edges weren't searched for again with spin–orbit coupling, so its gap with that may be too wide."]}, "run_times": {"this_property": ["HSE06 single point with band energies, 2 runs (40 atoms, 3×3×3 k-mesh, bands at 3 k-points, spin-polarised): 5.2 to 5.3 min each on 32 vCPUs (Intel Xeon).", "PBEsol+U single point, 2 runs (40 atoms, 4 k-points, spin-polarised): 14 to 26 s each on 4 vCPUs (Intel Xeon).", "PBEsol+U search for the lowest filling of the orbitals (40 atoms, 4 k-points, spin-polarised, light settings): 23 s on 4 vCPUs (Intel Xeon).", "r²SCAN single point with independent-particle optics, 2 runs (40 atoms, 108 k-points, spin-polarised): 20 s (1 k-point for the optics, 130 empty bands) and 30 min (196 empty bands, k·p interpolation between the k-points) on 16 vCPUs.", "Together these used 14 vCPU-hours."]}}